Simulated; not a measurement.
{"formula": "ScZr2N2", "space_group": "Immm", "property": "surface energy and work function", "of": {"face": "(1 0 3)", "termination": "ScZr2N2, with ScZr2N2 at 2.31 Å beneath it as cut"}, "method": {"name": "r²SCAN on a slab", "program": "dft", "known_error": "In our r²SCAN tests, work functions were 0.2 eV too low on average and up to 0.7 (37 faces of 16 crystals), and five elements' mean surface energies within 21% of measurement; compounds' are untested."}, "notes": ["The surface stress is rough: in our test on one face of a metal, it went from 0.8 to 1.9 N/m with the mesh and the thickness.", "The cut breaks 19.1 Sc–Zr (3.12 to 3.31 Å), 15.9 Zr–Zr (3.10 to 3.54 Å), 6.4 Sc–N (2.29 Å), 6.4 Zr–N (2.24 Å) and 3.2 Sc–Sc (3.28 Å) bonds per nm², for the two new faces together.", "The slab is bare and stoichiometric. A learned potential (PET-OMat) chose its cut and starting positions, from which r²SCAN relaxed it. A reconstruction may have been missed, and no other thickness was tried."], "values": {"surface_energy_J_per_m2": 1.46, "work_function_eV": 2.9, "tensile_surface_stress_averaged_over_directions_N_per_m": 3.3, "outer_atoms_move_out_from_slab_middle_A": {"Zr": -0.07, "N": 0.07, "Sc": -0.13}}, "structure": {"cell": {"a": 3.275, "b": 4.529, "c": 9.784}, "sites": [["Sc", "2a", 0, 0, 0], ["Zr", "4i", 0, 0, 0.319], ["N", "4j", 0.5, 0, 0.1635]], "relaxed_in": "r²SCAN", "starting_structure": "a calculated one from the Alexandria database", "slab": {"atoms": 30, "thickness_A": 13.9, "surface_cell": {"a": 4.53, "b": 7.29, "gamma": 108.1}}}, "ground_state": {"method": "r²SCAN", "program": "dft", "energy_above_hull_meV_per_atom": 107, "magnetic_order": "none"}, "run_times": {"this_property": ["The learned potential PET-OMat, first guess at the structure, which DFT may not use (5 atoms): 12 s on 4 vCPUs (Intel Xeon).", "The learned potential PET-OMat, screening and relaxations of candidate slabs, 3 runs (at most 112 atoms): from 28 s (1 face) to 94 s (14 faces) on 16 vCPUs, summing to 2.6 min.", "r²SCAN relaxation in a fixed cell (30 atoms, 64 k-points, cell with vacuum, 6 steps): 41 s on 16 vCPUs (AMD EPYC).", "r²SCAN single point, 3 runs: from 30 s (5 atoms, 4,176 k-points) to 2.7 min (30 atoms, 144 k-points, cell with vacuum) on 4 vCPUs, summing to 4.4 min.", "r²SCAN relaxation in a fixed cell, 3 runs (cell with vacuum): from 23 s (15 atoms, 88 k-points, 5 steps) to 39 s (30 atoms, 48 k-points, 7 steps) on 16 vCPUs (AMD EPYC), summing to 92 s.", "r²SCAN single point, 3 runs (cell with vacuum): from 14 s (15 atoms, 204 k-points) to 38 s (30 atoms, 108 k-points) on 16 vCPUs (AMD EPYC), summing to 89 s.", "r²SCAN single point, 2 runs (5 atoms): 64 s (2,720 k-points) and 69 s (2,856 k-points) on 4 vCPUs (AMD EPYC).", "Together these used 2.1 vCPU-hours.", "These runs were for 4 cuts of its faces together."]}}